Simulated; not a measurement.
{"formula": "CeFeF6", "space_group": "Fm-3m", "property": "band gap", "method": {"name": "HSE06, without phonons or spin–orbit coupling", "program": "dft", "known_error": "In our tests on 44 magnetic insulators of 3d metals, HSE06 missed the measured gap, mostly an edge of absorption, by 0.7 eV on average, and was usually too wide."}, "notes": ["The least direct gap is taken within one spin.", "HSE06 can hold up moments and open a false gap in a compound that is really a metal, as many with one d electron or a mixed valence are.", "The remaining notes are on the crystal's structure and ground state.", "r²SCAN+U can choose the wrong magnetic order, or give one to a crystal that really has none."], "values": {"band_gap_eV": 2.11, "gap_type": "between opposite spins", "valence_top_at": "W", "conduction_bottom_at": "Γ", "least_direct_gap_eV": 5.05, "least_direct_gap_at": "Γ", "sizes_of_the_largest_moments_within_atomic_spheres_μB": {"Fe": 4.15, "Ce": 0.95}}, "structure": {"cell": {"a": 8.486}, "sites": [["Ce", "4a", 0, 0, 0], ["Fe", "4b", 0.5, 0.5, 0.5], ["F", "24e", 0.2717, 0, 0]], "relaxed_in": "r²SCAN+U (U = 1 eV on Ce and 2.5 eV on Fe)", "starting_structure": "a calculated one from the Alexandria database"}, "ground_state": {"method": "r²SCAN+U", "program": "dft", "energy_above_hull_meV_per_atom": 80, "band_gap_eV": 0.4, "magnetic_order": "ferromagnetic"}, "notes_on_the_results": {"notes": ["The valence top is in the majority spin, and the conduction bottom in the other."]}, "run_times": {"this_property": ["HSE06 single point with band energies (8 atoms, 4×4×4 k-mesh, bands at 1 k-point, spin-polarised): 27 s on 16 vCPUs (AMD EPYC)."]}}